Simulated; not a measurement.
{"formula": "Ca6MnN5", "space_group": "P6_3/mcm", "property": "electric field gradients and quadrupole couplings", "method": {"name": "r²SCAN", "program": "dft", "known_error": "In our tests on 74 crystals, none a known magnet or with a U, 83 quadrupole couplings lay typically 10% from the measured ones, but small ones can be far off, and in four salts with nearly degenerate d orbitals Fe's Mössbauer splittings were mostly 1.6 to 3 times too large."}, "notes": ["The gradients are for atoms at rest. Vzz is the tensor's principal value of largest size. A coupling is the size of eQVzz/h, for the isotope's tabulated quadrupole moment Q (Stone, IAEA, INDC(NDS)-0833, 2021). A site's number counts its element's sites in the structure's order.", "The gradients are those of the magnetic state, whose order, uneven filling of the orbitals or slight distortion can give a site a gradient or an asymmetry that the structure's symmetry forbids. Where it makes a site's atoms differ, the largest is given. An NQR line leaves out the hyperfine field of that order, which would split it.", "The remaining notes are on the crystal's structure and ground state.", "r²SCAN can choose the wrong magnetic order, or give one to a crystal that really has none."], "caution": "The crystal's structure or ground state is in some doubt; see the notes after the results.", "values": {"sites": {"Ca": {"Vzz_1e21_V_per_m2": 3.84, "asymmetry": 0.07, "isotope": "43Ca", "quadrupole_coupling_size_MHz": 3.79, "highest_NQR_line_MHz": 0.811}, "Mn": {"Vzz_1e21_V_per_m2": -1.36, "asymmetry": 0.0, "Vzz_axis": "along c", "isotope": "55Mn", "quadrupole_coupling_size_MHz": 10.9, "highest_NQR_line_MHz": 3.26}, "N1": {"Vzz_1e21_V_per_m2": -0.54, "asymmetry": 0.0, "isotope": "14N", "quadrupole_coupling_size_MHz": 0.268, "highest_NQR_line_MHz": 0.201}, "N2": {"Vzz_1e21_V_per_m2": 1.35, "asymmetry": 0.4, "isotope": "14N", "quadrupole_coupling_size_MHz": 0.667, "highest_NQR_line_MHz": 0.567}}}, "structure": {"cell": {"a": 6.193, "c": 12.259}, "sites": [["Ca", "12k", 0.396, 0, 0.1189], ["Mn", "2a", 0, 0, 0.25], ["N", "4d", "1/3", "2/3", 0], ["N", "6g", 0.7142, 0, 0.25]], "relaxed_in": "r²SCAN", "starting_structure": "a calculated one from the Materials Project"}, "ground_state": {"method": "r²SCAN", "program": "dft", "energy_above_hull_meV_per_atom": 0, "magnetic_order": "antiferromagnetic"}, "notes_on_the_results": {"notes": ["By Löwdin's projections, Mn's d orbitals hold 5.57 electrons, and dxy + dx²−y² − (dxz + dyz)/2 − dz² is −0.79, with z along the axis of Vzz. These counts move charge from anions to cations, so they compare only between sites with like neighbours, and to about 0.03 electron. A positive imbalance makes Vzz more positive, but uneven p orbitals, which aren't counted, often outweigh it.", "The remaining notes are on the crystal's structure and ground state.", "Without a U, the gap in r²SCAN of a compound with moments on an open d shell can be several times too narrow."]}, "run_times": {"this_property": ["r²SCAN single point with electric field gradients (48 atoms, 54 k-points, spin-polarised): 35 s on 16 vCPUs (AMD EPYC).", "r²SCAN single point (48 atoms, 54 k-points, spin-polarised): 53 s on 16 vCPUs (AMD EPYC).", "Together these used 23 vCPU-minutes."]}}